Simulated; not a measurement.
{"property": "adsorption energy", "adsorbate": "BuSH", "adsorbate_name": "butanethiol", "adsorbate_formula": "C4H10S", "surface": "bare Mo(110)", "series": ["Adsorption of H2S and the thiols, RSH, on bare Mo(110), changing the group R", "Adsorption of butyl compounds, BuX, on bare Mo(110), changing the head group X", "Adsorption of BuSH on the close-packed faces of bare metals, changing the metal", "Adsorption of BuSH on the metals, nitrides and oxides that meet in selective deposition, changing the surface"], "definition": "The energy of the slab with one adsorbate, less those of the relaxed clean slab and the free adsorbate, so that a negative one means binding. It has no zero-point, thermal or spin–orbit term.", "method": "Plane-wave PAW DFT, with a dipole correction and Gaussian smearing of 0.2 eV, extrapolated to none. r²SCAN+rVV10 relaxed the slabs at a cutoff of 570 eV with a Γ-centred 3×3 mesh. rev-vdW-DF2 and vdW-DF2 each relaxed the lowest structure and its references again, with no search of its own (so a looser form may be lower in it) and with the slab scaled to its own lattice, at 510 eV (570 for vdW-DF2). The free adsorbate is in a box, at Γ with 0.01 eV of smearing, relaxed from a conformer that the learned potential OrbMol chose. The DFT code's cutoffs are the middle of a smooth edge, and its single points have its search for lower electronic states. The slab's runs have no spin.", "slab": "The slab was cut from the bulk crystal, with 4 atomic layers. The lowest 2 are held at the bulk's places. Its cell has 64 Mo, and one adsorbate on one side, which is 0.89 per nm².", "search": "The learned potential PET-MAD with D3 and another learned potential proposed poses from 240 starts and 48 further moves. DFT took a few steps in 13 trials, and went on to relax 6. The search was for the whole molecule, and didn't look for its reactions, whose products may lie much lower. Starts were put in contact, so a barrier may lie between the gas and a structure here.", "known_errors": "Against 16 measured energies of NH₃ and small organic molecules on Cu, Ag, Au and Pt, r²SCAN+rVV10 failed our check. It missed them by 0.22 eV on average (31% of their mean), always binding too strongly, and changes between like cases by 0.22 eV (42%). The other methods' errors in the energies were 11% in rev-vdW-DF2, 34% in vdW-DF2 and 55% in RPBE (4 cases). Against the RPA on its own structures, on Cu, Ru, Mo and TiN, r²SCAN+rVV10 bound molecules more strongly by 0.42 eV on average (44%, in 38 cases), and atoms and radicals by 0.45 eV (12%, in 17). rev-vdW-DF2 did so by 21% and 13%. In 70 random cases, two searches that were at least as thorough as this one differed by over 0.05 eV in five (by up to 1.2 eV, or about 50%), and in a sixth only one of them found a minimum with the molecule whole. So a lower structure is missed in a few per cent or more. In 25 cases, 1.3 to 2 times the area moved the energy by 0.02 eV on average (1%), and 0.19 at most. On ten metallic faces two more held layers moved CO's and O's energies by 0.06 eV on average (2%), and by 0.13 at most.", "adsorption_energy_eV": {"r²SCAN+rVV10": -2.05, "rev-vdW-DF2": -1.86, "vdW-DF2": -1.15}, "agreement": "The 3 functionals agree on the sign. They span 0.90 eV, or 44% of r²SCAN+rVV10's value.", "lower_product_from_another_start": {"about": "So in r²SCAN+rVV10 the whole adsorbate is at best metastable. The barrier to this wasn't calculated and may be high, and other products may lie lower.", "binding": "It is split into C4H9S (bonded to the surface's Mo) and H (bonded to the surface's Mo). Within the adsorbate 1 S–H bond opened.", "energy_from_the_same_zero_eV": {"r²SCAN+rVV10": -3.8, "rev-vdW-DF2": -3.46, "vdW-DF2": -2.62}}, "log10_of_the_desorption_rate_per_s": {"about": "Only an estimate, which takes the binding energy for the barrier. Its prefactor of 1e16 per second is assumed, and could be off by two or three powers of ten. Each 0.1 eV of error in the energy is about another, and r²SCAN+rVV10 mostly binds too strongly, so the true rate is probably higher, and may lie outside the range. A reaction may come first.", "150 °C": {"r²SCAN+rVV10": -8, "range_over_the_functionals": [-8, 2]}, "300 °C": {"r²SCAN+rVV10": -2, "range_over_the_functionals": [-2, 6]}}, "in_r²SCAN+rVV10": {"geometry": {"about": "A bond here is a distance within 0.4 Å of the sum of two covalent radii, or 0.3 Å with H.", "binding": "Its S is bonded to 2 Mo of the surface.", "bonds_to_the_surface": {"adsorbate S (which had bonds to 1 C and 1 H) to surface Mo": {"ang": [2.42, 2.44], "bond_index_ICOBI": [0.44, 0.42]}}, "height_of_its_lowest_S_over_the_outermost_Mo_ang": 2.05, "its_most_changed_bonds_free_and_adsorbed_ang": {"S–C": [[1.82, 1.852]], "S–H": [[1.343, 1.361]], "C–H": [[1.094, 1.104], [1.092, 1.095], [1.092, 1.095], [1.095, 1.097]]}, "angles_free_and_adsorbed_deg": {"at its bonded S": [[96.6], [96.5]]}, "largest_move_in_the_slab_but_for_H_ang": {"Mo": 0.1}, "shortest_distance_to_its_periodic_images_ang": 6.01}, "parts_of_the_energy_eV": {"straining_the_slab": 0.1, "straining_the_adsorbate": 0.06, "between_its_periodic_images_without_the_slab": 0.0, "joining_the_two_in_those_shapes": -2.21}, "rVV10's_term_within_the_whole_eV": -0.51, "bader_charges_e": {"net_on_the_adsorbate's_atoms": -0.24, "at_its_closest_bonds_before_and_after": {"adsorbate S (which had bonds to 1 C and 1 H)": [0.0, -0.26], "surface Mo": [-0.07, 0.13]}}, "dipole_of_the_free_adsorbate_debye": 1.87, "work_function_clean_and_covered_eV": [4.74, 3.78], "d_band_centre_of_the_clean_site_from_the_fermi_level_eV": {"Mo": -0.22}, "structure": {"about": "In Å, from the slab's nearest atom, with z along the outward normal.", "cell_ang": [[10.891, 0.0, 0.0], [-3.63, 10.268, 0.0], [0.0, 0.0, 28.0]], "adsorbate": ["C -2.55 1.17 4.25", "C -1.13 0.67 4.04", "C -0.21 1.77 3.53", "C 1.22 1.35 3.27", "S 1.37 0.01 2.00", "H -2.58 1.99 4.98", "H -2.96 1.56 3.31", "H -3.21 0.38 4.60", "H -1.15 -0.15 3.31", "H -0.73 0.25 4.97", "H -0.63 2.18 2.60", "H -0.19 2.61 4.24", "H 1.72 0.96 4.17", "H 1.82 2.17 2.87", "H 1.32 -1.04 2.88"], "nearest_atoms_of_the_slab": ["Mo 0.00 0.00 0.00", "Mo 2.80 -0.07 0.03", "Mo -0.88 2.56 -0.04", "Mo 1.86 2.56 -0.09", "Mo 0.95 -2.63 -0.08", "Mo -3.59 2.53 -0.05", "Mo -2.68 -0.03 -0.05", "Mo 4.59 2.53 -0.05", "Mo 3.68 -2.62 -0.05", "Mo -1.77 5.09 -0.04"]}}, "as_the_other_functionals_relaxed_it": {"rev-vdW-DF2": {"lattice_longer_by_percent": 0.1, "bond_from_its_S_to_Mo_ang": 2.43}, "vdW-DF2": {"lattice_longer_by_percent": 2.7, "bond_from_its_S_to_Mo_ang": 2.54}}, "orbital_levels_from_the_vacuum_eV": {"about": "An empty level within 1.2 eV of the vacuum is left out.", "r²SCAN+rVV10": {"free_adsorbate": {"highest_filled": -5.72}}}, "runs_below": "They are those on the slab with its adsorbate, and any that ran out of memory. The references' had like inputs, and are left out with their warnings. The first steps were stopped after six on purpose, which the DFT code can call a failure.", "run_times": ["relaxations with a learned potential, and not DFT (79 atoms): 33 s on one shared H100.", "search for poses with the learned potential PET-MAD-S 1.6.0 and D3 (79 atoms): 525 s on 16 vCPUs (Intel Xeon).", "r²SCAN+rVV10 first steps from several poses in the DFT code, 4 runs (79 atoms): 921 to 2,771 s each on 8 vCPUs (AMD EPYC, Intel Xeon).", "r²SCAN+rVV10 relaxation, 6 runs (79 atoms): 166 to 1,738 s each on 8 vCPUs (AMD EPYC).", "run in the DFT code that needed more memory, 2 runs: 310 to 587 s each on 8 vCPUs (AMD EPYC).", "r²SCAN+rVV10 single point (79 atoms): 508 s on 16 vCPUs (AMD EPYC).", "r²SCAN+rVV10 single point, 3 runs (79 atoms): 464 to 566 s each on 8 vCPUs (AMD EPYC).", "rev-vdW-DF2 relaxation, 2 runs (79 atoms): 793 to 1,344 s each on 8 vCPUs (AMD EPYC).", "rev-vdW-DF2 single point, 2 runs (79 atoms): 125 to 144 s each on 8 vCPUs (AMD EPYC).", "vdW-DF2 relaxation, 2 runs (79 atoms): 1,483 to 1,793 s each on 8 vCPUs (AMD EPYC).", "vdW-DF2 single point, 2 runs (79 atoms): 79 to 86 s each on 16 vCPUs (AMD EPYC)."]}